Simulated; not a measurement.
{"series": "A molecule breaks one of a surface atom's bonds (the etchant: H₂O; the surface: Ge(111), with one H on each top Ge atom; the site: 1; the bond: to *Ge (a back bond); the atom's end groups: (OH)₃; the atom's bonds to the solid: 1; the earlier steps: 2 × H₂O)", "what_changes": "the proton's relay", "about": "These values are gathered from the members' own records, and the series may have further members that aren't given here. A pair of members is compared in the methods that have both. The methods disagree on it if two put it in opposite orders, each by more than any stated margin, and it's otherwise too close to tell if one is within that margin. Signs are counted likewise. A percentage is null where the mean size is within the margin. Agreement between methods doesn't show that they're right.", "quantities": [{"quantity": "the barrier from the lowest earlier minimum on the surface to the saddle, in eV", "methods_and_checks": ["Plane-wave PAW DFT on slabs in VASP 6.6.1, with no zero-point terms. A learned potential proposed the structures, r²SCAN+rVV10 converged them, and any other method is a single point on those. Where 17 saddles from the same search were set against experiments, mostly for small molecules on silicon and metals, r²SCAN+rVV10's energy from the gas was off by 0.38 eV on average (70% of their mean size), and too low in 16. Against seven measured activation energies of eliminations from silanes, halodisilanes and germanes in the gas, r²SCAN+rVV10 with zero-point terms was off by 0.18 eV on average (8%), and missed our mark on the changes between like reactions (0.28 eV off, or about 100% of their mean size). On those molecules ωB97M-V (7%) and CCSD(T) (5%) met our marks. The highest step of one atom's removal didn't predict the measured activation energies of eight whole etches of Si and SiO₂, and missed our mark. Three of those, all by halogens or their atoms, had a stage for which no path to a stable product was found, and the other five were off by 0.8 eV on average (about 80%). These checks, and any counts of repeated searches, are from calculations in our DFT code, another code. The quickest 26 of 28 steps that were searched afresh in both codes had the same sort of outcome, though in one a search found only a part of the path. Their r²SCAN+rVV10 barriers and other energies differed by a mean 0.018 eV (under 2%), and by at most 0.05 eV but for two reaction energies (0.13 and 0.28 eV), whose searches probably found different products. The other 2 weren't compared. RPBE has no dispersion term, so can put a state that dispersion binds, as it does a large adsorbed molecule, far too high. The methods' agreement is therefore also counted without it. A value “on a cluster” is a hybrid's on the slab, corrected to the named method on a cluster that is cut from it, and so isn't independent of that hybrid's."], "members": [{"member": "NH₃", "note": "Earlier steps left its group in a pit, and the value includes the relief of any strain there.", "r²SCAN+rVV10": 0.98, "HSE06-D3(BJ)": 1.06, "rev-vdW-DF2": 0.91, "RPBE": 1.14, "ωB97M-V on a cluster": 1.09}, {"member": "none", "note": "Earlier steps left its group in a pit, and the value includes the relief of any strain there.", "r²SCAN+rVV10": 1.61, "HSE06-D3(BJ)": 1.63, "rev-vdW-DF2": 1.53, "RPBE": 1.51, "ωB97M-V on a cluster": 1.72}], "agreement": {"margin": 0.03, "all methods but RPBE and ωB97M-V on a cluster": {"on_each_member's_sign": {"agree": 2, "disagree": 0}, "on_each_pair's_order": {"agree": 1, "disagree": 0}}, "all methods": {"on_each_member's_sign": {"agree": 2, "disagree": 0}, "on_each_pair's_order": {"agree": 1, "disagree": 0}}, "HSE06-D3(BJ) against r²SCAN+rVV10": {"on_each_member's_sign": {"agree": 2, "disagree": 0}, "on_each_pair's_order": {"agree": 1, "disagree": 0}, "mean_difference": 0.05, "mean_absolute_difference_as_percent_of_the_mean_size": 3.9, "mean_absolute_difference_in_changes_between_members_as_percent_of_their_mean_size": 9.5}, "rev-vdW-DF2 against r²SCAN+rVV10": {"on_each_member's_sign": {"agree": 2, "disagree": 0}, "on_each_pair's_order": {"agree": 1, "disagree": 0}, "mean_difference": -0.075, "mean_absolute_difference_as_percent_of_the_mean_size": 5.8, "mean_absolute_difference_in_changes_between_members_as_percent_of_their_mean_size": 1.6}, "RPBE against r²SCAN+rVV10": {"on_each_member's_sign": {"agree": 2, "disagree": 0}, "on_each_pair's_order": {"agree": 1, "disagree": 0}, "mean_difference": 0.03, "mean_absolute_difference_as_percent_of_the_mean_size": 10.0, "mean_absolute_difference_in_changes_between_members_as_percent_of_their_mean_size": 41.3}, "ωB97M-V on a cluster against r²SCAN+rVV10": {"on_each_member's_sign": {"agree": 2, "disagree": 0}, "on_each_pair's_order": {"agree": 1, "disagree": 0}, "mean_difference": 0.11, "mean_absolute_difference_as_percent_of_the_mean_size": 8.5, "mean_absolute_difference_in_changes_between_members_as_percent_of_their_mean_size": 0.0}}}, {"quantity": "the largest rise on the whole way from the reactants to the products, any desorption included, in eV", "methods_and_checks": ["Plane-wave PAW DFT on slabs in VASP 6.6.1, with no zero-point terms. A learned potential proposed the structures, r²SCAN+rVV10 converged them, and any other method is a single point on those. Where 17 saddles from the same search were set against experiments, mostly for small molecules on silicon and metals, r²SCAN+rVV10's energy from the gas was off by 0.38 eV on average (70% of their mean size), and too low in 16. Against seven measured activation energies of eliminations from silanes, halodisilanes and germanes in the gas, r²SCAN+rVV10 with zero-point terms was off by 0.18 eV on average (8%), and missed our mark on the changes between like reactions (0.28 eV off, or about 100% of their mean size). On those molecules ωB97M-V (7%) and CCSD(T) (5%) met our marks. The highest step of one atom's removal didn't predict the measured activation energies of eight whole etches of Si and SiO₂, and missed our mark. Three of those, all by halogens or their atoms, had a stage for which no path to a stable product was found, and the other five were off by 0.8 eV on average (about 80%). These checks, and any counts of repeated searches, are from calculations in our DFT code, another code. The quickest 26 of 28 steps that were searched afresh in both codes had the same sort of outcome, though in one a search found only a part of the path. Their r²SCAN+rVV10 barriers and other energies differed by a mean 0.018 eV (under 2%), and by at most 0.05 eV but for two reaction energies (0.13 and 0.28 eV), whose searches probably found different products. The other 2 weren't compared. RPBE has no dispersion term, so can put a state that dispersion binds, as it does a large adsorbed molecule, far too high. The methods' agreement is therefore also counted without it. A value “on a cluster” is a hybrid's on the slab, corrected to the named method on a cluster that is cut from it, and so isn't independent of that hybrid's."], "members": [{"member": "NH₃", "note": "Earlier steps left its group in a pit, and the value includes the relief of any strain there. It includes the relay's own desorption.", "r²SCAN+rVV10": 1.02, "HSE06-D3(BJ)": 1.06, "rev-vdW-DF2": 1.1, "RPBE": 1.14, "ωB97M-V on a cluster": 1.09}, {"member": "none", "note": "Earlier steps left its group in a pit, and the value includes the relief of any strain there.", "r²SCAN+rVV10": 1.61, "HSE06-D3(BJ)": 1.63, "rev-vdW-DF2": 1.53, "RPBE": 1.51, "ωB97M-V on a cluster": 1.72}], "agreement": {"margin": 0.03, "all methods but RPBE and ωB97M-V on a cluster": {"on_each_member's_sign": {"agree": 2, "disagree": 0}, "on_each_pair's_order": {"agree": 1, "disagree": 0}}, "all methods": {"on_each_member's_sign": {"agree": 2, "disagree": 0}, "on_each_pair's_order": {"agree": 1, "disagree": 0}}, "HSE06-D3(BJ) against r²SCAN+rVV10": {"on_each_member's_sign": {"agree": 2, "disagree": 0}, "on_each_pair's_order": {"agree": 1, "disagree": 0}, "mean_difference": 0.03, "mean_absolute_difference_as_percent_of_the_mean_size": 2.3, "mean_absolute_difference_in_changes_between_members_as_percent_of_their_mean_size": 3.4}, "rev-vdW-DF2 against r²SCAN+rVV10": {"on_each_member's_sign": {"agree": 2, "disagree": 0}, "on_each_pair's_order": {"agree": 1, "disagree": 0}, "mean_difference": 0.0, "mean_absolute_difference_as_percent_of_the_mean_size": 6.1, "mean_absolute_difference_in_changes_between_members_as_percent_of_their_mean_size": 27.1}, "RPBE against r²SCAN+rVV10": {"on_each_member's_sign": {"agree": 2, "disagree": 0}, "on_each_pair's_order": {"agree": 1, "disagree": 0}, "mean_difference": 0.01, "mean_absolute_difference_as_percent_of_the_mean_size": 8.4, "mean_absolute_difference_in_changes_between_members_as_percent_of_their_mean_size": 37.3}, "ωB97M-V on a cluster against r²SCAN+rVV10": {"on_each_member's_sign": {"agree": 2, "disagree": 0}, "on_each_pair's_order": {"agree": 1, "disagree": 0}, "mean_difference": 0.09, "mean_absolute_difference_as_percent_of_the_mean_size": 6.8, "mean_absolute_difference_in_changes_between_members_as_percent_of_their_mean_size": 6.8}}}, {"quantity": "the saddle's energy from the gas, in eV", "methods_and_checks": ["Plane-wave PAW DFT on slabs in VASP 6.6.1, with no zero-point terms. A learned potential proposed the structures, r²SCAN+rVV10 converged them, and any other method is a single point on those. Where 17 saddles from the same search were set against experiments, mostly for small molecules on silicon and metals, r²SCAN+rVV10's energy from the gas was off by 0.38 eV on average (70% of their mean size), and too low in 16. Against seven measured activation energies of eliminations from silanes, halodisilanes and germanes in the gas, r²SCAN+rVV10 with zero-point terms was off by 0.18 eV on average (8%), and missed our mark on the changes between like reactions (0.28 eV off, or about 100% of their mean size). On those molecules ωB97M-V (7%) and CCSD(T) (5%) met our marks. The highest step of one atom's removal didn't predict the measured activation energies of eight whole etches of Si and SiO₂, and missed our mark. Three of those, all by halogens or their atoms, had a stage for which no path to a stable product was found, and the other five were off by 0.8 eV on average (about 80%). These checks, and any counts of repeated searches, are from calculations in our DFT code, another code. The quickest 26 of 28 steps that were searched afresh in both codes had the same sort of outcome, though in one a search found only a part of the path. Their r²SCAN+rVV10 barriers and other energies differed by a mean 0.018 eV (under 2%), and by at most 0.05 eV but for two reaction energies (0.13 and 0.28 eV), whose searches probably found different products. The other 2 weren't compared. RPBE has no dispersion term, so can put a state that dispersion binds, as it does a large adsorbed molecule, far too high. The methods' agreement is therefore also counted without it. A value “on a cluster” is a hybrid's on the slab, corrected to the named method on a cluster that is cut from it, and so isn't independent of that hybrid's."], "members": [{"member": "NH₃", "note": "Earlier steps left its group in a pit, and the value includes the relief of any strain there.", "r²SCAN+rVV10": -0.03, "HSE06-D3(BJ)": 0.08, "rev-vdW-DF2": -0.05, "RPBE": 0.7, "ωB97M-V on a cluster": 0.2}, {"member": "none", "note": "Earlier steps left its group in a pit, and the value includes the relief of any strain there.", "r²SCAN+rVV10": 1.11, "HSE06-D3(BJ)": 1.16, "rev-vdW-DF2": 1.07, "RPBE": 1.32, "ωB97M-V on a cluster": 1.27}], "agreement": {"margin": 0.03, "all methods but RPBE and ωB97M-V on a cluster": {"on_each_member's_sign": {"agree": 1, "disagree": 1}, "on_each_pair's_order": {"agree": 1, "disagree": 0}}, "all methods": {"on_each_member's_sign": {"agree": 1, "disagree": 1}, "on_each_pair's_order": {"agree": 1, "disagree": 0}}, "HSE06-D3(BJ) against r²SCAN+rVV10": {"on_each_member's_sign": {"agree": 1, "disagree": 0, "too_close_to_tell": 1}, "on_each_pair's_order": {"agree": 1, "disagree": 0}, "mean_difference": 0.08, "mean_absolute_difference_as_percent_of_the_mean_size": 14.0, "mean_absolute_difference_in_changes_between_members_as_percent_of_their_mean_size": 5.3}, "rev-vdW-DF2 against r²SCAN+rVV10": {"on_each_member's_sign": {"agree": 1, "disagree": 0, "too_close_to_tell": 1}, "on_each_pair's_order": {"agree": 1, "disagree": 0}, "mean_difference": -0.03, "mean_absolute_difference_as_percent_of_the_mean_size": 5.3, "mean_absolute_difference_in_changes_between_members_as_percent_of_their_mean_size": 1.8}, "RPBE against r²SCAN+rVV10": {"on_each_member's_sign": {"agree": 1, "disagree": 0, "too_close_to_tell": 1}, "on_each_pair's_order": {"agree": 1, "disagree": 0}, "mean_difference": 0.47, "mean_absolute_difference_as_percent_of_the_mean_size": 82.5, "mean_absolute_difference_in_changes_between_members_as_percent_of_their_mean_size": 45.6}, "ωB97M-V on a cluster against r²SCAN+rVV10": {"on_each_member's_sign": {"agree": 1, "disagree": 0, "too_close_to_tell": 1}, "on_each_pair's_order": {"agree": 1, "disagree": 0}, "mean_difference": 0.195, "mean_absolute_difference_as_percent_of_the_mean_size": 34.2, "mean_absolute_difference_in_changes_between_members_as_percent_of_their_mean_size": 6.1}}}, {"quantity": "the adsorption energy, in eV", "methods_and_checks": ["Plane-wave PAW DFT on slabs in VASP 6.6.1, with no zero-point terms. A learned potential proposed the structures, r²SCAN+rVV10 converged them, and any other method is a single point on those. Where 17 saddles from the same search were set against experiments, mostly for small molecules on silicon and metals, r²SCAN+rVV10's energy from the gas was off by 0.38 eV on average (70% of their mean size), and too low in 16. Against seven measured activation energies of eliminations from silanes, halodisilanes and germanes in the gas, r²SCAN+rVV10 with zero-point terms was off by 0.18 eV on average (8%), and missed our mark on the changes between like reactions (0.28 eV off, or about 100% of their mean size). On those molecules ωB97M-V (7%) and CCSD(T) (5%) met our marks. The highest step of one atom's removal didn't predict the measured activation energies of eight whole etches of Si and SiO₂, and missed our mark. Three of those, all by halogens or their atoms, had a stage for which no path to a stable product was found, and the other five were off by 0.8 eV on average (about 80%). These checks, and any counts of repeated searches, are from calculations in our DFT code, another code. The quickest 26 of 28 steps that were searched afresh in both codes had the same sort of outcome, though in one a search found only a part of the path. Their r²SCAN+rVV10 barriers and other energies differed by a mean 0.018 eV (under 2%), and by at most 0.05 eV but for two reaction energies (0.13 and 0.28 eV), whose searches probably found different products. The other 2 weren't compared. RPBE has no dispersion term, so can put a state that dispersion binds, as it does a large adsorbed molecule, far too high. The methods' agreement is therefore also counted without it. A value “on a cluster” is a hybrid's on the slab, corrected to the named method on a cluster that is cut from it, and so isn't independent of that hybrid's."], "members": [{"member": "NH₃", "note": "Earlier steps left its group in a pit, and the value includes the relief of any strain there.", "r²SCAN+rVV10": -1.01, "HSE06-D3(BJ)": -0.98, "rev-vdW-DF2": -0.97, "RPBE": -0.45, "ωB97M-V on a cluster": -0.89}, {"member": "none", "note": "Earlier steps left its group in a pit, and the value includes the relief of any strain there.", "r²SCAN+rVV10": -0.51, "HSE06-D3(BJ)": -0.47, "rev-vdW-DF2": -0.46, "RPBE": -0.19, "ωB97M-V on a cluster": -0.45}], "agreement": {"margin": 0.03, "all methods but RPBE and ωB97M-V on a cluster": {"on_each_member's_sign": {"agree": 2, "disagree": 0}, "on_each_pair's_order": {"agree": 1, "disagree": 0}}, "all methods": {"on_each_member's_sign": {"agree": 2, "disagree": 0}, "on_each_pair's_order": {"agree": 1, "disagree": 0}}, "HSE06-D3(BJ) against r²SCAN+rVV10": {"on_each_member's_sign": {"agree": 2, "disagree": 0}, "on_each_pair's_order": {"agree": 1, "disagree": 0}, "mean_difference": 0.035, "mean_absolute_difference_as_percent_of_the_mean_size": 4.6, "mean_absolute_difference_in_changes_between_members_as_percent_of_their_mean_size": 2.0}, "rev-vdW-DF2 against r²SCAN+rVV10": {"on_each_member's_sign": {"agree": 2, "disagree": 0}, "on_each_pair's_order": {"agree": 1, "disagree": 0}, "mean_difference": 0.045, "mean_absolute_difference_as_percent_of_the_mean_size": 5.9, "mean_absolute_difference_in_changes_between_members_as_percent_of_their_mean_size": 2.0}, "RPBE against r²SCAN+rVV10": {"on_each_member's_sign": {"agree": 2, "disagree": 0}, "on_each_pair's_order": {"agree": 1, "disagree": 0}, "mean_difference": 0.44, "mean_absolute_difference_as_percent_of_the_mean_size": 57.9, "mean_absolute_difference_in_changes_between_members_as_percent_of_their_mean_size": 48.0}, "ωB97M-V on a cluster against r²SCAN+rVV10": {"on_each_member's_sign": {"agree": 2, "disagree": 0}, "on_each_pair's_order": {"agree": 1, "disagree": 0}, "mean_difference": 0.09, "mean_absolute_difference_as_percent_of_the_mean_size": 11.8, "mean_absolute_difference_in_changes_between_members_as_percent_of_their_mean_size": 12.0}}}, {"quantity": "the reaction energy, in eV", "methods_and_checks": ["Plane-wave PAW DFT on slabs in VASP 6.6.1, with no zero-point terms. A learned potential proposed the structures, r²SCAN+rVV10 converged them, and any other method is a single point on those. Where 17 saddles from the same search were set against experiments, mostly for small molecules on silicon and metals, r²SCAN+rVV10's energy from the gas was off by 0.38 eV on average (70% of their mean size), and too low in 16. Against seven measured activation energies of eliminations from silanes, halodisilanes and germanes in the gas, r²SCAN+rVV10 with zero-point terms was off by 0.18 eV on average (8%), and missed our mark on the changes between like reactions (0.28 eV off, or about 100% of their mean size). On those molecules ωB97M-V (7%) and CCSD(T) (5%) met our marks. The highest step of one atom's removal didn't predict the measured activation energies of eight whole etches of Si and SiO₂, and missed our mark. Three of those, all by halogens or their atoms, had a stage for which no path to a stable product was found, and the other five were off by 0.8 eV on average (about 80%). These checks, and any counts of repeated searches, are from calculations in our DFT code, another code. The quickest 26 of 28 steps that were searched afresh in both codes had the same sort of outcome, though in one a search found only a part of the path. Their r²SCAN+rVV10 barriers and other energies differed by a mean 0.018 eV (under 2%), and by at most 0.05 eV but for two reaction energies (0.13 and 0.28 eV), whose searches probably found different products. The other 2 weren't compared. RPBE has no dispersion term, so can put a state that dispersion binds, as it does a large adsorbed molecule, far too high. The methods' agreement is therefore also counted without it. A value “on a cluster” is a hybrid's on the slab, corrected to the named method on a cluster that is cut from it, and so isn't independent of that hybrid's. A relay comes back unchanged, so it can't change this energy. Any differences here only show which forms of the surface and the product each case's search found."], "members": [{"member": "NH₃", "note": "Earlier steps left its group in a pit, and the value includes the relief of any strain there.", "r²SCAN+rVV10": 0.01, "HSE06-D3(BJ)": 0.08, "rev-vdW-DF2": 0.13, "RPBE": -0.56, "ωB97M-V on a cluster": -0.07}, {"member": "none", "note": "Earlier steps left its group in a pit, and the value includes the relief of any strain there.", "r²SCAN+rVV10": 0.01, "HSE06-D3(BJ)": 0.09, "rev-vdW-DF2": 0.13, "RPBE": -0.58, "ωB97M-V on a cluster": -0.06}], "agreement": {"margin": 0.03, "all methods but RPBE and ωB97M-V on a cluster": {"on_each_member's_sign": {"agree": 0, "disagree": 0, "too_close_to_tell": 2}, "on_each_pair's_order": {"agree": 0, "disagree": 0, "too_close_to_tell": 1}}, "all methods": {"on_each_member's_sign": {"agree": 0, "disagree": 2}, "on_each_pair's_order": {"agree": 0, "disagree": 0, "too_close_to_tell": 1}}, "HSE06-D3(BJ) against r²SCAN+rVV10": {"on_each_member's_sign": {"agree": 0, "disagree": 0, "too_close_to_tell": 2}, "on_each_pair's_order": {"agree": 0, "disagree": 0, "too_close_to_tell": 1}, "mean_difference": 0.075, "mean_absolute_difference_as_percent_of_the_mean_size": null, "mean_absolute_difference_in_changes_between_members_as_percent_of_their_mean_size": null}, "rev-vdW-DF2 against r²SCAN+rVV10": {"on_each_member's_sign": {"agree": 0, "disagree": 0, "too_close_to_tell": 2}, "on_each_pair's_order": {"agree": 0, "disagree": 0, "too_close_to_tell": 1}, "mean_difference": 0.12, "mean_absolute_difference_as_percent_of_the_mean_size": null, "mean_absolute_difference_in_changes_between_members_as_percent_of_their_mean_size": null}, "RPBE against r²SCAN+rVV10": {"on_each_member's_sign": {"agree": 0, "disagree": 0, "too_close_to_tell": 2}, "on_each_pair's_order": {"agree": 0, "disagree": 0, "too_close_to_tell": 1}, "mean_difference": -0.58, "mean_absolute_difference_as_percent_of_the_mean_size": null, "mean_absolute_difference_in_changes_between_members_as_percent_of_their_mean_size": null}, "ωB97M-V on a cluster against r²SCAN+rVV10": {"on_each_member's_sign": {"agree": 0, "disagree": 0, "too_close_to_tell": 2}, "on_each_pair's_order": {"agree": 0, "disagree": 0, "too_close_to_tell": 1}, "mean_difference": -0.075, "mean_absolute_difference_as_percent_of_the_mean_size": null, "mean_absolute_difference_in_changes_between_members_as_percent_of_their_mean_size": null}}}]}